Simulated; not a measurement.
{"formula": "AcMoO3", "space_group": "Imma", "property": "magnetic ground state among collinear orders", "method": {"name": "r²SCAN+U (U = 2.7 eV on Mo)", "program": "dft", "known_error": "On oxides and halides with a U in our tests, it told rightly whether a magnet has a net moment or is an antiferromagnet in 158 of 184, missed measured ordered moments by 0.3 μB on average, and gave an order to 10 of 11 that really have none."}, "notes": ["The moments are spins alone, and a site's is that within a sphere whose radius is about 0.4 of its atom's shortest bond. That holds only a third to three quarters of a 4d or 5d ion's spin.", "The values with spin–orbit coupling rest on a further run, with no atom moved and the spins started along c. All the others leave it out.", "The gap in r²SCAN+U may be too narrow, but a U on Mo or W can also open a gap in a crystal that is really a metal."], "caution": "Some of these results are doubtful; see the notes after them.", "values": {"magnetic_order": "antiferromagnetic", "kind_of_order_is_decided_in_this_method": true, "net_moment_μB_per_formula_unit": 0.0, "site_moments_μB": {"Mo": [1.66, -1.66]}, "with_spin_orbit": {"sizes_of_spin_moments_μB": {"Mo": 1.66}}, "without_it_on_the_same_k_points": {"sizes_of_spin_moments_μB": {"Mo": 1.66}}, "list_of_orders": [{"order": "the ground state's order (spins opposed in all of the Mo–Mo pairs at 4.14 Å and none at 5.77 Å)", "energy_meV_per_magnetic_atom": -114}, {"order": "spins opposed in 2/3 of the Mo–Mo pairs at 4.14 Å and none at 5.77 Å", "energy_meV_per_magnetic_atom": -82}, {"order": "spins opposed in 2/3 of the Mo–Mo pairs at 4.14 Å and all at 5.77 Å", "energy_meV_per_magnetic_atom": -75}, {"order": "spins opposed in half of the Mo–Mo pairs at 4.14 Å and all at 5.77 Å", "energy_meV_per_magnetic_atom": -59}, {"order": "parallel spins", "energy_meV_per_magnetic_atom": 0}]}, "structure": {"cell": {"a": 5.772, "b": 8.23, "c": 5.904}, "sites": [["Ac", "4e", 0, 0.25, 0.4894], ["Mo", "4a", 0, 0, 0], ["O", "4e", 0, 0.25, 0.9109], ["O", "8g", 0.25, 0.0524, 0.25]], "relaxed_in": "r²SCAN+U (U = 2.7 eV on Mo)", "starting_structure": "a calculated one from the Alexandria database"}, "ground_state": {"method": "r²SCAN+U", "program": "dft", "energy_above_hull_meV_per_atom": 9}, "notes_on_the_results": {"notes": ["By their coarse meshes of k-points, the list's energies can be several meV off.", "The crystal lies 9 meV per atom above another structure of this formula, one built by analogy in space group Pnma.", "Spins are opposed in all of the Mo–Mo pairs at 4.12 Å and in none at 5.77 Å. The spins form alternating (011) layers, 2.4 Å apart. The pairs that O bridges at over 140° are Mo–O–Mo at 4.12 Å (151 to 156°), all opposed.", "This is the lowest state found from eight collinear starts. The list's distances and energies, per Mo, are from rougher runs with fewer k-points, on the structure relaxed from parallel spins. With the two compared states relaxed and with the full k-points, this state lies 124 meV per Mo below parallel spins. The list leaves out further states, from −43 up."]}}